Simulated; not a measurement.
{"formula": "LaF3", "space_group": "P-3c1", "property": "Seebeck coefficient against doping and temperature", "of": {"carriers": "holes"}, "method": {"name": "Boltzmann equation at a constant relaxation time, on HSE06's bands with spin–orbit coupling, as our own script fitted them to its levels and r²SCAN's", "program": "The DFT code and BoltzTraP2 26.3.1"}, "notes": ["BoltzTraP2 interpolated the bands from 46 k-points that symmetry leaves distinct, and misses further points near the edges by about 2 meV.", "Each mass is that of one parabolic band with as many holes and the same conductivity or Seebeck coefficient.", "The values without an axis are for grains of all orientations side by side.", "While one sign of carrier conducts, the coefficient depends on how the relaxation time changes with energy, and not on its length. The second set of values has scattering in proportion to the density of states, which in doped crystals missed measurements by more, nearly always falling short, and sometimes had the wrong sign.", "Doping only moves the Fermi level in the static crystal's bands, which is crude at 10²¹ per cm³. Phonon drag and polarons are left out, and whether the crystal can be so doped or so heated isn't calculated.", "The remaining notes are on the crystal's structure and ground state.", "The gap of a halide in r²SCAN is typically 25 to 35% too narrow, by our tests."], "caution": "Some of these results are doubtful; see the notes after them.", "values": {"net_doping_per_cm3": [1e+18, 1e+19, 1e+20, 1e+21], "seebeck_coefficient_microvolt_per_K": {"300 K": [613, 416, 227, 94], "600 K": [740, 542, 347, 174], "900 K": [809, 611, 413, 224]}, "seebeck_coefficient_with_scattering_by_density_of_states_microvolt_per_K": {"300 K": [539, 342, 156, 11], "600 K": [649, 451, 255, 76], "900 K": [721, 523, 325, 135]}, "seebeck_coefficient_by_axis_microvolt_per_K": {"a": {"300 K": [606, 408, 220, 71], "600 K": [723, 525, 330, 157], "900 K": [800, 602, 405, 218]}, "c": {"300 K": [615, 418, 230, 100], "600 K": [745, 547, 352, 178], "900 K": [811, 613, 416, 225]}}, "conductivity_over_relaxation_time_1e18_per_ohm_m_s": {"300 K": [0.014, 0.14, 1.3, 9.2], "600 K": [0.0083, 0.083, 0.81, 6.5], "900 K": [0.005, 0.05, 0.5, 4.4]}, "conductivity_over_relaxation_time_by_axis_1e18_per_ohm_m_s": {"a": {"300 K": [0.0051, 0.051, 0.48, 3.1], "600 K": [0.0028, 0.028, 0.27, 2.0], "900 K": [0.0016, 0.016, 0.16, 1.3]}, "c": {"300 K": [0.031, 0.31, 3.0, 21], "600 K": [0.019, 0.19, 1.9, 16], "900 K": [0.012, 0.12, 1.2, 11]}}, "fermi_level_below_the_valence_band_top_eV": {"300 K": [-0.12, -0.06, 0.01, 0.11], "600 K": [-0.32, -0.2, -0.08, 0.06], "900 K": [-0.56, -0.38, -0.2, -0.01]}, "conductivity_mass_in_electron_masses": {"300 K": [2.0, 2.1, 2.2, 3.1], "600 K": [3.4, 3.4, 3.5, 4.3], "900 K": [5.6, 5.6, 5.7, 6.4]}, "seebeck_mass_in_electron_masses": {"300 K": [2.5, 2.5, 2.6, 3.3], "600 K": [3.4, 3.4, 3.4, 3.8], "900 K": [3.8, 3.8, 3.9, 3.9]}, "highest_power_factor_over_relaxation_time_1e10_W_per_m_K2_s": {"300 K": 8.2, "600 K": 20, "900 K": 22}, "doping_at_that_power_factor_per_cm3": {"300 K": 4e+20, "600 K": 1e+21, "900 K": 1e+21}, "seebeck_coefficient_at_that_power_factor_microvolt_per_K": {"300 K": 128, "600 K": 174, "900 K": 224}, "gap_of_these_bands_eV": 9.69}, "structure": {"cell": {"a": 7.184, "c": 7.35}, "sites": [["La", "6f", 0.3419, 0, 0.25], ["F", "2a", 0, 0, 0.25], ["F", "4d", "1/3", "2/3", 0.1828], ["F", "12g", 0.0562, 0.3678, 0.9187]], "relaxed_in": "r²SCAN", "starting_structure": "a measured one from the Crystallography Open Database"}, "ground_state": {"method": "r²SCAN", "program": "dft", "energy_above_hull_meV_per_atom": 0, "magnetic_order": "none"}, "notes_on_the_results": {"notes": ["The bands are r²SCAN's, corrected by a fit to HSE06's own levels at 36 k-points. Near the edges the fit misses a point that is left out of it by about 6 meV, on average.", "The bands have a gap of 9.69 eV, against a gap of 6.96 eV in r²SCAN with spin–orbit coupling. HSE06 places f bands only roughly, so these results would be unreliable if the narrow f bands of La lay near a band edge, which this calculation doesn't tell.", "Within 0.3 eV of their top, the valence bands have maxima at Γ (one valley), at Γ (one valley, shared by 2 bands, 0.15 eV lower) and at Γ (one valley, 0.24 eV lower). Near the conduction band's bottom the fit misses one of HSE06's own levels by 98 meV.", "The highest power factor is sought among the dopings of 10¹⁷ to 10²¹ per cm³ that give the coefficient the carriers' own sign, and leave the Fermi level within 0.5 eV of the gap. At 600 and 900 K it is still rising at one of those limits."], "on_the_method": {"known_error": "In our only tests with gaps over 1 eV in r²SCAN, on three oxides and TiCoSb, whose gaps reach 2.2 eV, it fell short of all 14 measured coefficients, typically by a third."}}, "run_times": {"this_property": ["r²SCAN+SOC single point with band energies, 4 runs (24 atoms, 36 k-points): from 18 s (bands at 6 k-points) to 61 s (bands at 58 k-points) on 16 vCPUs (AMD EPYC), summing to 2.2 min.", "Gaussian-process model of a hybrid's correction to the bands, 3 runs: 1 to 2 s each on 4 vCPUs, summing to 5 s.", "HSE06+SOC single point with band energies, 5 runs (24 atoms, 18 k-points, bands at 6 k-points, light settings): 1.8 to 2.7 min each on 32 vCPUs (AMD EPYC), summing to 11 min.", "BoltzTraP2, band interpolation and Boltzmann transport (24 atoms, 51 bands, 46 irreducible k-points): 10 s on 4 vCPUs (Intel Xeon).", "BoltzTraP2, band interpolation and search for valleys (24 atoms, 51 bands, 46 irreducible k-points): 3 s on 4 vCPUs (Intel Xeon).", "Together these used 6.4 vCPU-hours."]}}